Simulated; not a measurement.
{"formula": "KNaSmNbO5", "space_group": "P4/nmm", "property": "phonon spectrum", "method": {"name": "harmonic phonons by finite displacements in r²SCAN", "program": "Our DFT code for the forces and phonopy 4.13 for the interpolation, with our own scripts for the force constants and sums", "known_error": "In our tests of r²SCAN on insulators without moments, the highest optical frequency at Γ, without any longitudinal shift, was typically 1.3% from the measured one (91 crystals) and the entropy at 298 K 1.2% (62), with nine in ten within about 6 and 4%, but one soft polar mode was 30% too low."}, "notes": ["The force constants are from frozen waves at 8 distinct wavevectors, on a superlattice that is at least 16 Å across.", "The LO–TO splitting is from Born charges and ε∞ found by perturbation theory in our DFT code with r²SCAN.", "The optical frequencies at Γ are without the shift of the longitudinal modes.", "The sums over the modes are given whether or not the crystal survives to each temperature, and leave out anharmonicity and thermal expansion.", "The sums also lack the part of the 4f electrons that are held in the core.", "An instability between the calculated wavevectors could be missed, as could a weak one to a uniform strain.", "The Debye temperature is that of a Debye spectrum with the same mean frequency, and can lie far from the usual one, which rests on the sound waves.", "The dispersion's lines are in the reciprocal axes of the conventional cell, and run from Γ up to the wave that doubles the primitive cell. A point with * is interpolated, which is least sure for the lowest branches, and can make a real mode imaginary. At ζ = 0 the longitudinal modes have their shift for that direction.", "Our tests of these vibrations against measurement had no crystal with a partly filled 4f shell in the core.", "The remaining notes are on the crystal's structure and ground state.", "Sm is calculated as trivalent, with its 4f electrons held in the core, so their moment and levels are left out. Its PAW file is pslibrary's, regenerated with an added f projector that was set by agreement with VASP.", "Sm's empty 4f level may really lie below the conduction band, and narrow the gap.", "The gap in r²SCAN is usually too narrow, unless a real 4f level lies inside it."], "values": {"has_imaginary_modes": false, "highest_frequency_cm-1": 845, "optical_frequencies_at_gamma_cm-1": [67, 78, 94, 94, 104, 104, 114, 129, 129, 134, 145, 145, 156, 156, 160, 175, 175, 189, 200, 200, 203, 239, 241, 246, 260, 260, 278, 278, 283, 285, 285, 359, 359, 360, 360, 395, 395, 403, 442, 482, 501, 540, 554, 591, 591, 603, 603, 722, 744, 805, 806], "highest_longitudinal_frequency_at_gamma_cm-1": 845, "frequencies_at_zone_boundary_cm-1": {"M": [24, 24, 88, 88, 107, 107, 111, 111, 116, 116, 145, 145, 150, 150, 156, 156, 166, 166, 169, 169, 210, 210, 246, 246, 256, 256, 271, 271, 277, 277, 283, 283, 284, 284, 380, 380, 395, 395, 396, 396, 465, 465, 474, 474, 576, 576, 611, 611, 641, 641, 705, 705, 799, 799], "Z": [42, 42, 70, 70, 74, 75, 102, 102, 102, 110, 120, 120, 134, 148, 148, 157, 157, 163, 167, 167, 181, 211, 211, 218, 238, 248, 257, 265, 265, 269, 269, 282, 298, 298, 351, 351, 365, 365, 394, 394, 445, 450, 484, 501, 540, 553, 591, 591, 603, 603, 746, 755, 807, 845], "A": [58, 58, 59, 59, 108, 108, 110, 110, 119, 119, 135, 135, 145, 145, 148, 148, 164, 164, 188, 188, 224, 224, 227, 227, 256, 256, 267, 267, 271, 271, 294, 294, 303, 303, 378, 378, 380, 380, 408, 408, 465, 465, 472, 472, 578, 578, 607, 607, 638, 638, 706, 706, 801, 801], "R": [59, 59, 76, 76, 85, 85, 95, 95, 113, 113, 122, 122, 156, 156, 170, 170, 181, 181, 189, 189, 209, 209, 209, 209, 245, 245, 254, 254, 258, 258, 269, 269, 336, 336, 347, 347, 370, 370, 402, 402, 446, 446, 513, 513, 545, 545, 568, 568, 657, 657, 728, 728, 808, 808], "X": [61, 61, 69, 69, 77, 77, 112, 112, 120, 120, 129, 129, 154, 154, 160, 160, 183, 183, 185, 185, 204, 204, 231, 231, 244, 244, 249, 249, 259, 259, 268, 268, 323, 323, 339, 339, 370, 370, 408, 408, 446, 446, 512, 512, 545, 545, 568, 568, 682, 682, 720, 720, 802, 802]}, "dispersion_cm-1": {"(ζ, 0, 0)": {"ζ = 0": [0, 0, 0, 67, 78, 94, 94, 104, 104, 114, 129, 129, 134, 145, 145, 156, 160, 173, 175, 189, 190, 200, 200, 203, 239, 241, 246, 260, 271, 278, 278, 283, 285, 292, 359, 360, 360, 395, 395, 403, 442, 452, 482, 501, 540, 554, 591, 603, 603, 702, 722, 744, 805, 806], "ζ = 1/4*": [38, 39, 65, 66, 83, 90, 103, 109, 111, 112, 126, 128, 145, 159, 160, 161, 168, 173, 186, 186, 193, 199, 208, 213, 242, 245, 246, 247, 264, 273, 274, 280, 303, 311, 350, 356, 361, 384, 386, 427, 430, 455, 490, 514, 538, 547, 580, 591, 637, 700, 720, 734, 803, 804], "ζ = 1/2": [61, 61, 69, 69, 77, 77, 112, 112, 120, 120, 129, 129, 154, 154, 160, 160, 183, 183, 185, 185, 204, 204, 231, 231, 244, 244, 249, 249, 259, 259, 268, 268, 323, 323, 339, 339, 370, 370, 408, 408, 446, 446, 512, 512, 545, 545, 568, 568, 682, 682, 720, 720, 802, 802]}, "(ζ, ζ, 0)": {"ζ = 0": [0, 0, 0, 67, 78, 94, 94, 104, 104, 114, 129, 129, 134, 145, 145, 156, 160, 173, 175, 189, 190, 200, 200, 203, 239, 241, 246, 260, 271, 278, 278, 283, 285, 292, 359, 360, 360, 395, 395, 403, 442, 452, 482, 501, 540, 554, 591, 603, 603, 702, 722, 744, 805, 806], "ζ = 1/4": [48, 58, 59, 75, 97, 103, 103, 108, 110, 116, 120, 128, 153, 154, 155, 155, 172, 174, 192, 196, 202, 207, 225, 230, 232, 244, 247, 254, 262, 270, 281, 281, 286, 317, 338, 373, 376, 380, 412, 418, 424, 466, 476, 521, 528, 560, 584, 620, 625, 686, 716, 725, 801, 802], "ζ = 1/2": [24, 24, 88, 88, 107, 107, 111, 111, 116, 116, 145, 145, 150, 150, 156, 156, 166, 166, 169, 169, 210, 210, 246, 246, 256, 256, 271, 271, 277, 277, 283, 283, 284, 284, 380, 380, 395, 395, 396, 396, 465, 465, 474, 474, 576, 576, 611, 611, 641, 641, 705, 705, 799, 799]}, "(0, 0, ζ)": {"ζ = 0": [0, 0, 0, 67, 94, 94, 104, 104, 113, 114, 129, 129, 134, 145, 145, 156, 156, 160, 175, 175, 189, 200, 200, 213, 239, 241, 260, 260, 269, 278, 278, 283, 285, 285, 359, 359, 360, 360, 395, 395, 442, 452, 482, 501, 540, 554, 591, 591, 603, 603, 744, 759, 805, 845], "ζ = 1/4*": [26, 26, 48, 70, 83, 83, 106, 106, 110, 112, 124, 124, 134, 147, 147, 157, 157, 162, 170, 170, 187, 206, 206, 212, 239, 245, 262, 262, 264, 273, 273, 283, 292, 292, 354, 354, 363, 363, 394, 394, 444, 451, 483, 501, 540, 553, 591, 591, 603, 603, 745, 757, 806, 845], "ζ = 1/2": [42, 42, 70, 70, 74, 75, 102, 102, 102, 110, 120, 120, 134, 148, 148, 157, 157, 163, 167, 167, 181, 211, 211, 218, 238, 248, 257, 265, 265, 269, 269, 282, 298, 298, 351, 351, 365, 365, 394, 394, 445, 450, 484, 501, 540, 553, 591, 591, 603, 603, 746, 755, 807, 845]}}, "density_of_states": {"bin_width_cm-1": 50, "percent_of_modes": [1, 10, 12, 14, 11, 11, 4, 7, 5, 4, 4, 5, 3, 2, 4, 0, 4]}, "mean_frequency_cm-1": 311, "mean_frequency_by_element_cm-1": {"K": 107, "Na": 239, "Sm": 128, "Nb": 278, "O": 410}, "debye_temperature_of_the_mean_frequency_K": 597, "widest_gap_cm-1": 40, "branch_groups": [{"branches": 52, "range_cm-1": [0, 759], "kinetic_energy_percent": {"O": 54, "K": 12, "Na": 12, "Sm": 12, "Nb": 11}}, {"branches": 2, "range_cm-1": [799, 845], "kinetic_energy_percent": {"O": 92}}], "zero_point_energy_meV_per_atom": 57.9, "vibrational_free_energy_meV_per_atom": {"50 K": 58, "100 K": 55, "200 K": 43, "298 K": 23, "600 K": -77, "1000 K": -266}, "vibrational_entropy_J_per_K_mol_atoms": {"50 K": 2.1, "100 K": 6.9, "200 K": 16.2, "298 K": 23.6, "600 K": 38.9, "1000 K": 51.2}, "isochoric_heat_capacity_J_per_K_mol_atoms": {"50 K": 4.2, "100 K": 10.0, "200 K": 16.8, "298 K": 20.1, "600 K": 23.4, "1000 K": 24.4}, "isochoric_specific_heat_at_298_K_J_per_g_K": 0.469, "mean_on_site_force_constant_N_per_m": {"K": 32, "Na": 82, "Sm": 188, "Nb": 643, "O": 196}, "rms_displacement_along_one_axis_at_298_K_Å": {"K": 0.163, "Na": 0.092, "Sm": 0.075, "Nb": 0.069, "O": 0.099}, "rms_displacement_along_one_axis_at_0_K_Å": {"K": 0.069, "Na": 0.058, "Sm": 0.033, "Nb": 0.033, "O": 0.06}, "rms_displacement_by_axis_at_298_K_Å": {"K": {"c": 0.221, "perpendicular to c": 0.124}, "Na": {"c": 0.093, "perpendicular to c": 0.092}, "Sm": {"c": 0.085, "perpendicular to c": 0.07}, "Nb": {"c": 0.067, "perpendicular to c": 0.07}, "O": {"c": 0.113, "perpendicular to c": 0.091}}}, "structure": {"origin_choice": 2, "cell": {"a": 5.685, "c": 8.23}, "sites": [["K", "2a", 0.75, 0.25, 0], ["Na", "2c", 0.25, 0.25, 0.2413], ["Sm", "2b", 0.75, 0.25, 0.5], ["Nb", "2c", 0.25, 0.25, 0.7414], ["O", "2c", 0.25, 0.25, 0.9651], ["O", "8j", 0.0186, 0.0186, 0.6692]], "relaxed_in": "r²SCAN", "starting_structure": "a calculated one from the Materials Project"}, "ground_state": {"method": "r²SCAN", "program": "our DFT code", "energy_above_hull_meV_per_atom": 0, "magnetic_order_without_4f_moments": "none"}, "notes_on_the_results": {"notes": ["The zone's boundary is listed only where a wave doubles the cell. The softest mode there has 62% of its kinetic energy on K and 21% on O, and moves the atoms mostly along c. K moves furthest."]}, "run_times": {"this_property": ["Our DFT code, r²SCAN single point, 15 runs (18 atoms, 32 k-points): 13 to 27 s each on 4 vCPUs (AMD EPYC), summing to 5.2 min.", "Our DFT code, r²SCAN single point, 49 runs: from 13 s (36 atoms, 16 k-points) to 44 s (72 atoms, 8 k-points) on 16 vCPUs (AMD EPYC), summing to 17 min.", "Our DFT code, r²SCAN DFPT permittivity and Born charges with their ground state (18 atoms, 36 k-points): 77 s on 16 vCPUs (AMD EPYC).", "phonopy, phonon spectrum and thermal properties from given force constants (18 atoms): 2 s on 4 vCPUs (AMD EPYC).", "phonopy, phonon density of states from given force constants (18 atoms): 2 s on 4 vCPUs (AMD EPYC).", "phonopy, phonon dispersion from given force constants (18 atoms): 1 s on 4 vCPUs (AMD EPYC).", "Together these used 5.3 vCPU-hours."]}}